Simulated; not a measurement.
{"formula": "Y10Au3As8O10", "space_group": "I4", "property": "Mössbauer parameters", "of": {"nucleus": "197Au"}, "method": {"name": "r²SCAN", "program": "dft", "known_error": "Those of linear gold(I) were 11 to 38% too small, and those of square-planar gold(III) up to 1.9 mm/s off, most of all where the measured one is near zero."}, "notes": ["Spin–orbit coupling is left out, which can move the gradients at and beside Au. In our tests it moved some heavy elements' by next to nothing, and Bi's in Bi₂Se₃ by over half.", "The line was fitted to shifts from −1.47 to +2.45 mm/s, so one outside that range may be further off."], "values": {"sites": {"Au1": {"isomer_shift_mm_per_s": null, "quadrupole_splitting_mm_per_s": 3.14, "Vzz_1e21_V_per_m2": 29.6, "asymmetry": 0, "Vzz_axis": "along c"}, "Au2": {"isomer_shift_mm_per_s": null, "quadrupole_splitting_mm_per_s": 4.12, "Vzz_1e21_V_per_m2": 38.7, "asymmetry": 0.11, "Vzz_axis": "along c"}}}, "structure": {"cell": {"a": 8.975, "c": 14.048}, "sites": [["Y", "2a", 0, 0, 0], ["Y", "2a", 0, 0, 0.3327], ["Y", "8c", 0.0996, 0.2953, 0.4886], ["Y", "8c", 0.0997, 0.2946, 0.844], ["Au", "2a", 0, 0, 0.6914], ["Au", "4b", 0, 0.5, 0.1672], ["As", "8c", 0.0927, 0.7733, 0.1668], ["As", "8c", 0.128, 0.7522, 0.6645], ["O", "4b", 0, 0.5, 0.4162], ["O", "8c", 0.1004, 0.8019, 0.9202], ["O", "8c", 0.1005, 0.8024, 0.4129]], "relaxed_in": "r²SCAN", "starting_structure": "a guess, made by putting other elements into another crystal's structure, and relaxing or resizing it with learned potentials"}, "ground_state": {"method": "r²SCAN", "program": "dft", "energy_above_hull_meV_per_atom": 1, "magnetic_order": "none"}, "notes_on_the_results": {"notes": ["The parameters are for atoms at rest. Velocities are for the γ ray of 77.3 keV. The splitting has the sign of eQVzz, for the ground level's tabulated quadrupole moment Q of +547 mb (Stone, IAEA, INDC(NDS)-0833, 2021). A site's number counts its element's sites in the structure's order.", "At Au1 the isomer shift comes out as +3.06 mm/s.", "At Au2 the isomer shift comes out as +3.10 mm/s.", "By Löwdin's projections in the DFT code, Au1's d orbitals hold 9.57 electrons, and dxy + dx²−y² − (dxz + dyz)/2 − dz² is −0.18, with z along the axis of Vzz; Au2's d orbitals hold 9.56 electrons, and dxy + dx²−y² − (dxz + dyz)/2 − dz² is −0.13, with z along the axis of Vzz. These counts move charge from anions to cations, so they compare only between sites with like neighbours, and to about 0.03 electron. A positive imbalance makes Vzz more positive, but uneven p orbitals, which aren't counted, often outweigh it.", "The isomer shift is against a source in Pt, from the density at the nucleus by a straight line that is fitted to the measured shifts of 12 sites. It misses those by nearly a fifth of their range, so the shift isn't given as a value."]}, "run_times": {"this_property": ["r²SCAN single point with electric field gradients (31 atoms, 200 k-points): 87 s on 4 vCPUs (Intel Xeon).", "r²SCAN single point with electric field gradients on a coarser k-mesh as a check (31 atoms, 5×5×5 k-mesh): 2.1 min on 4 vCPUs (Intel Xeon).", "r²SCAN single point (31 atoms, 200 k-points): 78 s on 16 vCPUs (Intel Xeon).", "Together these used 35 vCPU-minutes."]}}